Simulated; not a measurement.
{"material": "RhSb on 3C-SiC(001)", "family": "contacts to silicon carbide", "design": {"semiconductor": "3C-SiC", "face": "(001)", "contact": "RhSb"}, "name": "RhSb on 3C-SiC(001)", "semiconductor": "3C-SiC", "semiconductor_face": "(001)", "contact": "RhSb", "contact_structure": "relaxed from COD 9009911", "contact_space_group": "Pnma", "spin": "none, so any magnetic order is left out", "terminating_element": null, "segregated_element": null, "method": "Periodic cells of alternating semiconductor and contact, each with two interfaces and its own orientation of the contact, which takes the strain. The learned potential PET-MAD chose each cell's endings and arrangement. Our DFT code then relaxed all but the semiconductor's middle in r²SCAN (PAW, 480 eV). A barrier joins r²SCAN's Fermi level to the bulk's HSE06 band edges through the electrostatic potential in that middle, with spin–orbit coupling in the valence edge. It and the interface energy are means of the cell's two interfaces. The interface energy is against the bulk semiconductor and the strained contact, whose strain energy is the learned potential's, at the chemical potentials given, which are in the middle of any range that is left free, and against the pure element for any added atoms. That with no reservoir has each cell at the potentials that favour it least, of those that the two crystals allow. A relaxation has settled once its forces are under 0.12 eV/Å and the next step promises under 0.03 eV, or once they are under 0.35 eV/Å and two steps have gained under 0.03 eV.", "check_against_measurements": {"summary": "This method failed its comparison with measurements on such contacts. Against 8 published barriers of cleanly laid or reacted contacts on bare 6H-SiC, it was 0.39 eV off (root mean square), and 0.18 eV too high on average. Seven more, on oxygen-covered 3C-SiC, were 0.71 eV too low. Over all 15, the difference between two contacts was 0.51 eV off, which is worse than the 0.41 eV of predicting none, and had the right sign in only 12 of 23 pairs that differ by 0.2 eV or more. Most compounds, and interface energies, are unchecked. The calculated gaps are 0.11 to 0.14 eV under the measured ones in Hara's thesis (Kyoto University). So these values are this method's, and aren't known to be a real contact's.", "properties": {}}, "notes": ["every interface is clean and at 0 K; the search lets the outer 3 to 4 Å of each crystal mix, which for a reactive metal can take up most or all of the contact, as that may be only 11 Å thick", "the search is short and can miss the lowest arrangement, and the barriers have no image lowering or band bending", "the k-mesh is shifted to leave out the zone's centre, so states at a band's very edge aren't sampled; a negative barrier means that the Fermi level lies in the band, and its size is rough", "VASP supplied the band edges' small steps from the k-mesh to the true extrema, and the spin–orbit shift"], "electron_barrier_eV": 0.73, "hole_barrier_eV": 1.5, "hse06_band_gap_eV": 2.22, "interface_energy_J_per_m2": 1.41, "interface_energy_with_no_reservoir_J_per_m2": 1.97, "values_are": "means over the cells", "cells_without_a_result": 0, "barrier_standard_error_eV": 0.19, "barrier_standard_error_is": "from the 0.27 eV by which such a contact's cells usually scatter", "chemical_potentials_against_the_elements_eV": {"Si": -0.36, "C": -0.36, "Rh": -0.52, "Sb": -0.52}, "cells": [{"contact_face": "(010)", "contact_strains_percent": [2.6, -3.7], "area_angstrom2": 37.9, "formula": "C36Rh16Sb16Si40", "electron_barrier_eV": 0.56, "hole_barrier_eV": 1.67, "interface_energy_J_per_m2": 1.47, "rough_electron_barriers_at_the_semiconductors_upper_and_lower_faces_from_the_field_in_its_middle_eV": [0.39, 0.72], "k_mesh": [4, 4, 1], "largest_force_eV_per_angstrom": 0.062, "relaxation_settled": true, "thickest_mixed_layer_angstrom": 0.0, "contact_atoms": 32, "contact_atoms_over_3.6_angstrom_from_the_semiconductors": 24, "structure_from_the_learned_potential": {"lattice_angstrom": [[6.157, 0.0, 0.0], [0.0, 6.157, 0.0], [2.14, 1.569, 37.596]], "species": ["Rh", "Sb", "Sb", "Rh", "Sb", "Sb", "Rh", "Rh", "Si", "Si", "Si", "Si", "C", "C", "C", "C", "Si", "Si", "Si", "Si", "C", "C", "C", "C", "Si", "Si", "Si", "Si", "C", "C", "C", "C", "Si", "Si", "Si", "Si", "C", "C", "C", "C", "Si", "Si", "Si", "Si", "C", "C", "C", "C", "Si", "Si", "Si", "Si", "C", "C", "C", "C", "Si", "Si", "Si", "Si", "C", "C", "C", "C", "Si", "Si", "Si", "Si", "C", "C", "C", "C", "Si", "Si", "Si", "Si", "C", "C", "C", "C", "Si", "Si", "Si", "Si", "Sb", "Sb", "Rh", "Rh", "Rh", "Rh", "Sb", "Sb", "Rh", "Sb", "Rh", "Sb", "Rh", "Sb", "Sb", "Rh", "Rh", "Sb", "Rh", "Sb", "Rh", "Sb", "Sb", "Rh"], "cartesian_positions_angstrom": [[0.046, 1.167, -14.475], [1.258, 3.665, -14.416], [4.33, 5.54, -14.407], [3.138, 1.884, -14.424], [1.755, 0.608, -12.579], [4.907, 2.422, -12.539], [6.126, 4.74, -12.274], [3.052, 4.464, -12.264], [1.512, 4.578, -10.44], [4.598, 4.664, -10.434], [1.934, 1.524, -10.222], [4.279, 1.575, -10.211], [1.519, 3.087, -9.276], [1.558, 6.106, -9.269], [4.625, 6.154, -9.266], [4.606, 3.148, -9.25], [0.014, 6.155, -8.196], [6.146, 3.085, -8.186], [3.069, 3.116, -8.157], [3.083, 6.132, -8.154], [-0.002, 1.539, -7.101], [3.075, 1.545, -7.095], [0.003, 4.622, -7.09], [3.077, 4.622, -7.053], [4.619, 1.539, -5.997], [1.535, 1.543, -5.996], [4.626, 4.618, -5.984], [1.532, 4.623, -5.981], [1.537, 0.006, -4.901], [1.537, 3.08, -4.902], [4.619, 0.002, -4.902], [4.62, 3.076, -4.903], [3.079, 3.079, -3.81], [3.079, 0.0, -3.81], [6.157, 3.079, -3.81], [6.157, 0.0, -3.81], [3.079, 4.618, -2.721], [3.079, 1.539, -2.721], [6.157, 4.618, -2.721], [6.157, 1.539, -2.721], [4.618, 1.539, -1.633], [4.618, 4.618, -1.633], [1.539, 1.539, -1.633], [1.539, 4.618, -1.633], [4.618, 3.079, -0.544], [4.618, 0.0, -0.544], [1.539, 3.079, -0.544], [1.539, 0.0, -0.544], [0.0, 0.0, 0.544], [0.0, 3.079, 0.544], [3.079, 0.0, 0.544], [3.079, 3.079, 0.544], [0.0, 1.539, 1.633], [0.0, 4.618, 1.633], [3.079, 1.539, 1.633], [3.079, 4.618, 1.633], [1.539, 4.618, 2.721], [1.539, 1.539, 2.721], [4.618, 4.618, 2.721], [4.618, 1.539, 2.721], [1.539, 0.0, 3.81], [1.539, 3.079, 3.81], [4.618, 0.0, 3.81], [4.618, 3.079, 3.81], [3.08, 3.073, 4.895], [3.078, 0.004, 4.9], [6.159, 3.08, 4.894], [6.156, -0.009, 4.9], [6.157, 1.54, 5.978], [3.079, 4.612, 5.98], [0.001, 4.608, 6.007], [3.079, 1.544, 6.006], [4.642, 1.564, 7.078], [1.517, 1.539, 7.079], [4.596, 4.61, 7.08], [1.564, 4.585, 7.08], [4.656, 0.014, 8.151], [1.576, 6.135, 8.152], [4.578, 3.09, 8.197], [1.5, 3.057, 8.198], [3.123, 0.314, 9.169], [0.044, 5.837, 9.175], [6.11, 3.456, 9.252], [3.032, 2.69, 9.258], [0.363, 1.021, 11.405], [3.438, 5.174, 11.413], [5.441, 3.374, 11.508], [2.364, 2.828, 11.515], [5.196, 5.852, 13.325], [2.118, 0.345, 13.326], [4.047, 2.115, 13.4], [0.964, 4.082, 13.404], [2.224, 2.742, 15.327], [3.383, 5.22, 15.321], [5.302, 3.457, 15.328], [0.304, 0.977, 15.321], [2.116, 0.363, 17.281], [0.963, 4.065, 17.283], [4.041, 2.13, 17.283], [5.195, 5.835, 17.284], [2.228, 2.752, 19.232], [3.38, 5.211, 19.243], [5.304, 3.448, 19.233], [0.303, 0.985, 19.245], [2.11, 0.37, 21.198], [0.959, 4.071, 21.183], [4.047, 2.13, 21.192], [5.187, 5.828, 21.209]]}, "structure_relaxed_in_r2scan": {"lattice_angstrom": [[6.157, 0.0, 0.0], [0.0, 6.157, 0.0], [2.182, 1.585, 37.578]], "species": ["Rh", "Sb", "Sb", "Rh", "Sb", "Sb", "Rh", "Rh", "Si", "Si", "Si", "Si", "C", "C", "C", "C", "Si", "Si", "Si", "Si", "C", "C", "C", "C", "Si", "Si", "Si", "Si", "C", "C", "C", "C", "Si", "Si", "Si", "Si", "C", "C", "C", "C", "Si", "Si", "Si", "Si", "C", "C", "C", "C", "Si", "Si", "Si", "Si", "C", "C", "C", "C", "Si", "Si", "Si", "Si", "C", "C", "C", "C", "Si", "Si", "Si", "Si", "C", "C", "C", "C", "Si", "Si", "Si", "Si", "C", "C", "C", "C", "Si", "Si", "Si", "Si", "Sb", "Sb", "Rh", "Rh", "Rh", "Rh", "Sb", "Sb", "Rh", "Sb", "Rh", "Sb", "Rh", "Sb", "Sb", "Rh", "Rh", "Sb", "Rh", "Sb", "Rh", "Sb", "Sb", "Rh"], "cartesian_positions_angstrom": [[-0.03, 1.122, -14.509], [1.185, 3.648, -14.448], [4.265, 5.524, -14.432], [3.063, 1.892, -14.465], [1.705, 0.612, -12.6], [4.867, 2.404, -12.568], [6.149, 4.69, -12.32], [3.083, 4.491, -12.288], [1.533, 4.573, -10.445], [4.625, 4.666, -10.441], [1.926, 1.518, -10.21], [4.282, 1.577, -10.198], [1.522, 3.09, -9.274], [1.562, 6.096, -9.266], [4.634, 6.149, -9.267], [4.619, 3.153, -9.25], [0.019, 6.151, -8.198], [6.151, 3.085, -8.188], [3.077, 3.118, -8.164], [3.088, 6.128, -8.16], [0.004, 1.537, -7.1], [3.08, 1.545, -7.096], [0.008, 4.62, -7.083], [3.082, 4.621, -7.047], [4.622, 1.538, -6.002], [1.539, 1.542, -6.001], [4.631, 4.617, -5.986], [1.535, 4.622, -5.983], [1.538, 0.006, -4.897], [1.539, 3.078, -4.898], [4.62, 0.002, -4.899], [4.622, 3.075, -4.899], [3.079, 3.079, -3.81], [3.079, 0.0, -3.81], [6.157, 3.079, -3.81], [6.157, 0.0, -3.81], [3.079, 4.618, -2.721], [3.079, 1.539, -2.721], [6.157, 4.618, -2.721], [6.157, 1.539, -2.721], [4.618, 1.539, -1.633], [4.618, 4.618, -1.633], [1.539, 1.539, -1.633], [1.539, 4.618, -1.633], [4.618, 3.079, -0.544], [4.618, 0.0, -0.544], [1.539, 3.079, -0.544], [1.539, 0.0, -0.544], [0.0, 0.0, 0.544], [0.0, 3.079, 0.544], [3.079, 0.0, 0.544], [3.079, 3.079, 0.544], [0.0, 1.539, 1.633], [0.0, 4.618, 1.633], [3.079, 1.539, 1.633], [3.079, 4.618, 1.633], [1.539, 4.618, 2.721], [1.539, 1.539, 2.721], [4.618, 4.618, 2.721], [4.618, 1.539, 2.721], [1.539, 0.0, 3.81], [1.539, 3.079, 3.81], [4.618, 0.0, 3.81], [4.618, 3.079, 3.81], [3.082, 3.075, 4.898], [3.079, 0.006, 4.906], [6.161, 3.083, 4.898], [6.158, -0.007, 4.906], [6.164, 1.544, 5.982], [3.086, 4.612, 5.983], [0.007, 4.608, 6.011], [3.085, 1.548, 6.011], [4.652, 1.567, 7.089], [1.523, 1.549, 7.09], [4.602, 4.608, 7.09], [1.573, 4.59, 7.09], [4.669, 0.01, 8.151], [1.588, 6.147, 8.151], [4.59, 3.09, 8.214], [1.51, 3.067, 8.214], [3.14, 0.32, 9.17], [0.061, 5.846, 9.177], [6.117, 3.433, 9.291], [3.038, 2.726, 9.295], [0.304, 1.009, 11.41], [3.376, 5.183, 11.416], [5.387, 3.37, 11.539], [2.308, 2.83, 11.545], [5.168, 5.844, 13.294], [2.088, 0.351, 13.3], [4.011, 2.09, 13.404], [0.931, 4.105, 13.406], [2.164, 2.743, 15.295], [3.346, 5.233, 15.316], [5.241, 3.454, 15.292], [0.269, 0.964, 15.315], [2.099, 0.363, 17.28], [0.93, 4.059, 17.251], [4.008, 2.138, 17.252], [5.176, 5.833, 17.276], [2.198, 2.766, 19.201], [3.362, 5.213, 19.223], [5.275, 3.436, 19.202], [0.279, 0.984, 19.22], [2.098, 0.375, 21.128], [0.942, 4.073, 21.157], [4.033, 2.128, 21.164], [5.176, 5.826, 21.154]]}}, {"contact_face": "(001)", "contact_strains_percent": [0.7, -5.7], "area_angstrom2": 66.3, "formula": "C77Rh32Sb24Si84", "electron_barrier_eV": 0.9, "hole_barrier_eV": 1.32, "interface_energy_J_per_m2": 1.36, "rough_electron_barriers_at_the_semiconductors_upper_and_lower_faces_from_the_field_in_its_middle_eV": [0.99, 0.8], "k_mesh": [4, 4, 1], "largest_force_eV_per_angstrom": 0.057, "relaxation_settled": true, "thickest_mixed_layer_angstrom": 0.0, "contact_atoms": 56, "contact_atoms_over_3.6_angstrom_from_the_semiconductors": 37, "structure_from_the_learned_potential": {"lattice_angstrom": [[3.079, 6.157, 0.0], [-9.236, 3.079, 0.0], [-2.656, 4.397, 41.443]], "species": ["Sb", "Sb", "Sb", "Sb", "Sb", "Sb", "Rh", "Rh", "Rh", "Rh", "Rh", "Rh", "Rh", "Si", "Si", "Si", "Si", "Si", "Si", "Si", "C", "C", "C", "C", "C", "C", "C", "Si", "Si", "Si", "Si", "Si", "Si", "Si", "C", "C", "C", "C", "C", "C", "C", "Si", "Si", "Si", "Si", "Si", "Si", "Si", "C", "C", "C", "C", "C", "C", "C", "Si", "Si", "Si", "Si", "Si", "Si", "Si", "C", "C", "C", "C", "C", "C", "C", "Si", "Si", "Si", "Si", "Si", "Si", "Si", "C", "C", "C", "C", "C", "C", "C", "Si", "Si", "Si", "Si", "Si", "Si", "Si", "C", "C", "C", "C", "C", "C", "C", "Si", "Si", "Si", "Si", "Si", "Si", "Si", "C", "C", "C", "C", "C", "C", "C", "Si", "Si", "Si", "Si", "Si", "Si", "Si", "C", "C", "C", "C", "C", "C", "C", "Si", "Si", "Si", "Si", "Si", "Si", "Si", "C", "C", "C", "C", "C", "C", "C", "Si", "Si", "Si", "Si", "Si", "Si", "Si", "C", "C", "C", "C", "C", "C", "C", "Si", "Si", "Si", "Si", "Si", "Si", "Si", "C", "C", "C", "C", "C", "C", "C", "Si", "Si", "Si", "Si", "Si", "Si", "Si", "Rh", "Rh", "Rh", "Rh", "Rh", "Rh", "Rh", "Sb", "Sb", "Sb", "Sb", "Sb", "Sb", "Rh", "Rh", "Rh", "Rh", "Rh", "Rh", "Sb", "Sb", "Sb", "Sb", "Sb", "Sb", "Rh", "Rh", "Rh", "Rh", "Rh", "Rh", "Sb", "Sb", "Sb", "Sb", "Sb", "Sb", "Rh", "Rh", "Rh", "Rh", "Rh", "Rh"], "cartesian_positions_angstrom": [[-2.148, 7.506, -16.686], [-7.465, 4.386, -16.693], [-0.395, 4.187, -16.564], [-3.431, 4.724, -15.603], [-5.911, 7.585, -15.427], [-1.659, 0.988, -15.085], [-5.773, 5.071, -14.61], [-3.571, 7.116, -14.545], [1.156, 3.322, -14.369], [-4.457, 2.664, -14.318], [-0.942, 6.102, -14.315], [-1.601, 3.376, -14.291], [-8.131, 3.553, -14.278], [-6.214, 3.094, -12.758], [-6.409, 6.105, -12.61], [-2.726, 6.185, -12.597], [-3.063, 3.059, -12.512], [-0.097, 3.11, -12.477], [2.807, 6.181, -12.45], [0.306, 6.155, -12.421], [-3.047, 7.714, -11.514], [-6.198, 4.598, -11.494], [-3.068, 4.657, -11.495], [-6.172, 7.64, -11.49], [-3.046, 1.565, -11.377], [-0.033, 1.568, -11.378], [0.011, 4.615, -11.357], [-4.602, 7.675, -10.429], [-4.636, 4.646, -10.418], [-4.618, 1.57, -10.362], [-7.703, 4.6, -10.358], [-1.546, 4.639, -10.33], [1.555, 4.588, -10.315], [-1.54, 1.566, -10.281], [-4.619, 6.161, -9.295], [-7.697, 3.05, -9.293], [-4.62, 3.115, -9.288], [-1.551, 6.184, -9.26], [-7.687, 6.132, -9.242], [1.55, 6.149, -9.24], [-1.548, 3.11, -9.224], [-6.159, 3.082, -8.192], [-3.089, 6.168, -8.18], [-6.146, 6.152, -8.174], [-6.144, 9.224, -8.17], [-0.004, 6.162, -8.167], [-3.094, 3.099, -8.166], [0.004, 3.083, -8.156], [-3.081, 7.704, -7.088], [-6.155, 4.614, -7.085], [-3.084, 1.55, -7.083], [-6.151, 7.69, -7.078], [0.004, 1.534, -7.08], [-3.087, 4.633, -7.077], [0.0, 4.625, -7.074], [-1.54, 1.541, -5.994], [-1.543, 7.7, -5.992], [-7.693, 4.617, -5.991], [1.542, 4.62, -5.989], [-4.614, 7.698, -5.99], [-1.542, 4.623, -5.99], [-4.621, 4.62, -5.988], [-1.54, 3.08, -4.902], [-1.541, 6.161, -4.901], [-7.696, 6.158, -4.901], [1.539, 6.16, -4.901], [-4.619, 3.08, -4.9], [-4.618, 6.159, -4.899], [-7.696, 3.08, -4.9], [0.0, 0.0, -3.81], [0.0, 3.079, -3.81], [-6.157, 3.079, -3.81], [-6.157, 6.157, -3.81], [0.0, 6.157, -3.81], [-3.079, 3.079, -3.81], [-3.079, 6.157, -3.81], [0.0, 1.539, -2.721], [0.0, 4.618, -2.721], [-6.157, 4.618, -2.721], [-6.157, 7.696, -2.721], [-3.079, 1.539, -2.721], [-3.079, 4.618, -2.721], [-3.079, 7.696, -2.721], [-4.618, 7.696, -1.633], [-7.696, 4.618, -1.633], [-4.618, 1.539, -1.633], [-4.618, 4.618, -1.633], [1.539, 4.618, -1.633], [-1.539, 1.539, -1.633], [-1.539, 4.618, -1.633], [-7.696, 3.079, -0.544], [-7.696, 6.157, -0.544], [-4.618, 3.079, -0.544], [-4.618, 6.157, -0.544], [1.539, 6.157, -0.544], [-1.539, 3.079, -0.544], [-1.539, 6.157, -0.544], [-3.079, 6.157, 0.544], [-6.157, 3.079, 0.544], [0.0, 6.157, 0.544], [-3.079, 3.079, 0.544], [-6.157, 6.157, 0.544], [0.0, 0.0, 0.544], [0.0, 3.079, 0.544], [-3.079, 7.696, 1.633], [-6.157, 4.618, 1.633], [-3.079, 1.539, 1.633], [-3.079, 4.618, 1.633], [-6.157, 7.696, 1.633], [0.0, 1.539, 1.633], [0.0, 4.618, 1.633], [-1.539, 4.618, 2.721], [-4.618, 1.539, 2.721], [1.539, 4.618, 2.721], [-1.539, 1.539, 2.721], [-4.618, 4.618, 2.721], [-4.618, 7.696, 2.721], [-7.696, 4.618, 2.721], [-1.539, 6.157, 3.81], [-4.618, 3.079, 3.81], [1.539, 6.157, 3.81], [-1.539, 3.079, 3.81], [-4.618, 6.157, 3.81], [-7.696, 3.079, 3.81], [1.539, 3.079, 3.81], [-0.001, 3.077, 4.899], [0.0, 6.157, 4.899], [-6.156, 6.155, 4.9], [-0.0, -0.003, 4.9], [-3.078, 3.078, 4.9], [-3.078, 6.156, 4.9], [-6.156, 3.077, 4.9], [-0.001, 4.618, 5.987], [-6.154, 4.616, 5.989], [-0.004, 1.536, 5.987], [-3.082, 1.539, 5.988], [-3.076, 4.617, 5.99], [-6.157, 7.692, 5.99], [-3.076, 7.694, 5.99], [-7.698, 4.61, 7.073], [1.536, 4.613, 7.078], [-4.615, 7.686, 7.081], [-1.545, 1.54, 7.08], [-1.537, 4.622, 7.083], [-4.613, 4.613, 7.082], [-4.616, 1.537, 7.086], [1.536, 3.067, 8.159], [-7.695, 3.071, 8.164], [1.525, 6.154, 8.164], [-1.538, 3.085, 8.169], [-4.613, 3.076, 8.177], [-4.606, 6.147, 8.178], [-1.537, 6.159, 8.183], [3.068, 6.15, 9.238], [-6.162, 6.128, 9.245], [-6.158, 3.067, 9.26], [0.002, 3.069, 9.259], [-3.07, 3.096, 9.27], [-0.0, 6.16, 9.282], [-3.067, 6.156, 9.286], [-6.158, 7.677, 10.29], [-0.018, 1.522, 10.328], [-6.172, 4.593, 10.344], [-3.056, 1.565, 10.352], [0.0, 4.601, 10.356], [-3.073, 7.699, 10.376], [-3.079, 4.628, 10.384], [-4.651, 7.673, 11.422], [-7.735, 4.532, 11.435], [1.577, 4.604, 11.427], [-4.587, 1.669, 11.464], [-4.641, 4.652, 11.48], [-1.524, 1.558, 11.506], [-1.546, 4.539, 11.509], [-0.883, 6.171, 12.975], [-7.756, 6.082, 13.134], [1.833, 6.118, 13.193], [-4.973, 6.235, 13.221], [-7.799, 2.965, 13.24], [-1.546, 3.029, 13.333], [-4.588, 3.219, 13.35], [-2.771, 7.194, 14.188], [0.252, 4.578, 14.728], [-6.444, 4.51, 14.776], [-3.448, 3.962, 15.658], [-1.311, 1.182, 15.616], [-5.526, 7.308, 15.765], [-8.132, 3.573, 16.612], [-1.006, 3.564, 16.689], [-3.035, 6.448, 16.697], [1.557, 5.166, 17.238], [-3.367, 1.93, 17.339], [-5.581, 5.048, 17.297], [1.185, 2.682, 18.052], [-0.911, 5.727, 18.109], [-5.947, 2.569, 17.968], [-6.013, 9.044, 19.093], [-1.902, 2.872, 19.187], [-3.99, 5.965, 19.155], [-6.51, 6.59, 19.992], [0.709, 6.577, 19.977], [-4.479, 3.521, 19.916], [0.197, 1.942, 20.599], [-1.868, 5.058, 20.594], [-3.996, 8.146, 20.585], [0.656, 4.4, 21.419], [-1.425, 7.524, 21.352], [-6.519, 4.4, 21.439], [-5.463, 7.182, 22.57], [-1.445, 1.094, 22.481], [-3.378, 4.172, 22.482], [-8.169, 3.557, 23.277], [-0.854, 3.467, 23.262], [-2.953, 6.605, 23.158], [1.612, 5.086, 23.89], [-3.652, 2.05, 23.889], [-5.474, 4.822, 23.995]]}, "structure_relaxed_in_r2scan": {"lattice_angstrom": [[3.079, 6.157, 0.0], [-9.236, 3.079, 0.0], [-2.624, 4.387, 41.407]], "species": ["Sb", "Sb", "Sb", "Sb", "Sb", "Sb", "Rh", "Rh", "Rh", "Rh", "Rh", "Rh", "Rh", "Si", "Si", "Si", "Si", "Si", "Si", "Si", "C", "C", "C", "C", "C", "C", "C", "Si", "Si", "Si", "Si", "Si", "Si", "Si", "C", "C", "C", "C", "C", "C", "C", "Si", "Si", "Si", "Si", "Si", "Si", "Si", "C", "C", "C", "C", "C", "C", "C", "Si", "Si", "Si", "Si", "Si", "Si", "Si", "C", "C", "C", "C", "C", "C", "C", "Si", "Si", "Si", "Si", "Si", "Si", "Si", "C", "C", "C", "C", "C", "C", "C", "Si", "Si", "Si", "Si", "Si", "Si", "Si", "C", "C", "C", "C", "C", "C", "C", "Si", "Si", "Si", "Si", "Si", "Si", "Si", "C", "C", "C", "C", "C", "C", "C", "Si", "Si", "Si", "Si", "Si", "Si", "Si", "C", "C", "C", "C", "C", "C", "C", "Si", "Si", "Si", "Si", "Si", "Si", "Si", "C", "C", "C", "C", "C", "C", "C", "Si", "Si", "Si", "Si", "Si", "Si", "Si", "C", "C", "C", "C", "C", "C", "C", "Si", "Si", "Si", "Si", "Si", "Si", "Si", "C", "C", "C", "C", "C", "C", "C", "Si", "Si", "Si", "Si", "Si", "Si", "Si", "Rh", "Rh", "Rh", "Rh", "Rh", "Rh", "Rh", "Sb", "Sb", "Sb", "Sb", "Sb", "Sb", "Rh", "Rh", "Rh", "Rh", "Rh", "Rh", "Sb", "Sb", "Sb", "Sb", "Sb", "Sb", "Rh", "Rh", "Rh", "Rh", "Rh", "Rh", "Sb", "Sb", "Sb", "Sb", "Sb", "Sb", "Rh", "Rh", "Rh", "Rh", "Rh", "Rh"], "cartesian_positions_angstrom": [[-2.145, 7.516, -16.612], [-7.483, 4.38, -16.686], [-0.439, 4.198, -16.519], [-3.446, 4.76, -15.575], [-5.947, 7.592, -15.431], [-1.654, 0.983, -15.03], [-5.797, 5.12, -14.608], [-3.604, 7.157, -14.463], [1.145, 3.338, -14.382], [-4.478, 2.712, -14.326], [-0.958, 6.15, -14.382], [-1.608, 3.392, -14.285], [-8.151, 3.542, -14.28], [-6.195, 3.1, -12.727], [-6.41, 6.1, -12.594], [-2.696, 6.177, -12.585], [-3.075, 3.041, -12.505], [-0.096, 3.094, -12.468], [2.815, 6.178, -12.426], [0.282, 6.145, -12.431], [-3.05, 7.707, -11.511], [-6.199, 4.597, -11.473], [-3.057, 4.648, -11.495], [-6.173, 7.635, -11.481], [-3.045, 1.552, -11.374], [-0.028, 1.564, -11.364], [0.016, 4.603, -11.358], [-4.603, 7.664, -10.418], [-4.633, 4.643, -10.407], [-4.612, 1.561, -10.361], [-7.703, 4.595, -10.34], [-1.54, 4.63, -10.329], [1.553, 4.578, -10.311], [-1.541, 1.561, -10.275], [-4.618, 6.156, -9.286], [-7.697, 3.043, -9.286], [-4.616, 3.104, -9.288], [-1.547, 6.175, -9.262], [-7.686, 6.13, -9.233], [1.55, 6.142, -9.241], [-1.545, 3.104, -9.22], [-6.157, 3.077, -8.19], [-3.086, 6.162, -8.179], [-6.145, 6.148, -8.168], [-6.145, 9.22, -8.167], [-0.002, 6.156, -8.166], [-3.091, 3.094, -8.164], [0.005, 3.079, -8.151], [-3.078, 7.7, -7.089], [-6.154, 4.61, -7.083], [-3.083, 1.544, -7.083], [-6.15, 7.687, -7.076], [0.004, 1.531, -7.079], [-3.086, 4.628, -7.077], [0.001, 4.621, -7.072], [-1.54, 1.538, -5.992], [-1.542, 7.696, -5.992], [-7.693, 4.615, -5.99], [1.543, 4.618, -5.987], [-4.614, 7.696, -5.989], [-1.542, 4.62, -5.988], [-4.62, 4.617, -5.987], [-1.54, 3.078, -4.902], [-1.54, 6.158, -4.9], [-7.696, 6.156, -4.901], [1.54, 6.157, -4.9], [-4.618, 3.077, -4.9], [-4.618, 6.157, -4.9], [-7.695, 3.078, -4.899], [0.0, 0.0, -3.81], [0.0, 3.079, -3.81], [-6.157, 3.079, -3.81], [-6.157, 6.157, -3.81], [0.0, 6.157, -3.81], [-3.079, 3.079, -3.81], [-3.079, 6.157, -3.81], [0.0, 1.539, -2.721], [0.0, 4.618, -2.721], [-6.157, 4.618, -2.721], [-6.157, 7.696, -2.721], [-3.079, 1.539, -2.721], [-3.079, 4.618, -2.721], [-3.079, 7.696, -2.721], [-4.618, 7.696, -1.633], [-7.696, 4.618, -1.633], [-4.618, 1.539, -1.633], [-4.618, 4.618, -1.633], [1.539, 4.618, -1.633], [-1.539, 1.539, -1.633], [-1.539, 4.618, -1.633], [-7.696, 3.079, -0.544], [-7.696, 6.157, -0.544], [-4.618, 3.079, -0.544], [-4.618, 6.157, -0.544], [1.539, 6.157, -0.544], [-1.539, 3.079, -0.544], [-1.539, 6.157, -0.544], [-3.079, 6.157, 0.544], [-6.157, 3.079, 0.544], [0.0, 6.157, 0.544], [-3.079, 3.079, 0.544], [-6.157, 6.157, 0.544], [0.0, 0.0, 0.544], [0.0, 3.079, 0.544], [-3.079, 7.696, 1.633], [-6.157, 4.618, 1.633], [-3.079, 1.539, 1.633], [-3.079, 4.618, 1.633], [-6.157, 7.696, 1.633], [0.0, 1.539, 1.633], [0.0, 4.618, 1.633], [-1.539, 4.618, 2.721], [-4.618, 1.539, 2.721], [1.539, 4.618, 2.721], [-1.539, 1.539, 2.721], [-4.618, 4.618, 2.721], [-4.618, 7.696, 2.721], [-7.696, 4.618, 2.721], [-1.539, 6.157, 3.81], [-4.618, 3.079, 3.81], [1.539, 6.157, 3.81], [-1.539, 3.079, 3.81], [-4.618, 6.157, 3.81], [-7.696, 3.079, 3.81], [1.539, 3.079, 3.81], [-0.001, 3.079, 4.899], [-0.0, 6.158, 4.898], [-6.156, 6.157, 4.9], [-0.0, -0.001, 4.9], [-3.078, 3.08, 4.9], [-3.078, 6.156, 4.9], [-6.156, 3.078, 4.9], [-0.002, 4.62, 5.986], [-6.153, 4.618, 5.988], [-0.002, 1.539, 5.987], [-3.081, 1.54, 5.986], [-3.077, 4.619, 5.989], [-6.156, 7.695, 5.989], [-3.077, 7.695, 5.988], [-7.694, 4.616, 7.072], [1.536, 4.618, 7.075], [-4.615, 7.691, 7.08], [-1.544, 1.543, 7.076], [-1.538, 4.625, 7.08], [-4.613, 4.616, 7.083], [-4.616, 1.54, 7.081], [1.54, 3.075, 8.155], [-7.692, 3.077, 8.156], [1.528, 6.159, 8.159], [-1.539, 3.087, 8.163], [-4.614, 3.075, 8.171], [-4.607, 6.151, 8.176], [-1.54, 6.165, 8.177], [3.073, 6.159, 9.229], [-6.161, 6.141, 9.246], [-6.159, 3.076, 9.257], [0.004, 3.076, 9.248], [-3.072, 3.089, 9.259], [-0.003, 6.165, 9.27], [-3.068, 6.162, 9.282], [-6.156, 7.695, 10.286], [-0.007, 1.532, 10.313], [-6.164, 4.6, 10.338], [-3.054, 1.559, 10.358], [-0.001, 4.617, 10.343], [-3.072, 7.707, 10.377], [-3.084, 4.619, 10.368], [-4.654, 7.688, 11.42], [-7.724, 4.582, 11.428], [1.575, 4.623, 11.415], [-4.594, 1.672, 11.467], [-4.636, 4.644, 11.466], [-1.503, 1.552, 11.475], [-1.555, 4.529, 11.464], [-0.921, 6.117, 12.994], [-7.75, 6.136, 13.149], [1.718, 6.195, 13.221], [-4.976, 6.244, 13.233], [-7.87, 2.979, 13.256], [-1.47, 3.07, 13.316], [-4.611, 3.232, 13.379], [-2.762, 7.212, 14.198], [0.303, 4.54, 14.81], [-6.514, 4.536, 14.789], [-3.485, 3.906, 15.641], [-1.299, 1.164, 15.649], [-5.47, 7.286, 15.758], [-8.128, 3.536, 16.67], [-1.098, 3.583, 16.718], [-2.998, 6.353, 16.705], [1.589, 5.132, 17.325], [-3.36, 1.916, 17.371], [-5.626, 5.084, 17.322], [1.134, 2.663, 18.066], [-0.877, 5.71, 18.131], [-5.922, 2.544, 17.915], [-5.989, 9.031, 19.127], [-1.929, 2.885, 19.225], [-3.984, 5.958, 19.146], [-6.533, 6.565, 20.007], [0.728, 6.564, 19.993], [-4.535, 3.522, 19.906], [0.172, 1.938, 20.617], [-1.877, 5.065, 20.631], [-4.012, 8.116, 20.611], [0.67, 4.396, 21.432], [-1.424, 7.542, 21.343], [-6.521, 4.392, 21.457], [-5.468, 7.188, 22.592], [-1.477, 1.088, 22.499], [-3.356, 4.178, 22.528], [-8.208, 3.603, 23.27], [-0.778, 3.436, 23.298], [-2.968, 6.62, 23.154], [1.628, 5.083, 23.906], [-3.686, 2.022, 23.866], [-5.492, 4.807, 24.007]]}}], "notes_on_the_results": {"notes": ["the search could add or remove atoms at the chemical potentials given, as if from a reservoir, and the interface energy includes what that gained; had the two crystals been their only source, with pure elements left over, the same cells would give 1.97 J/m², or less if those elements reacted in turn"]}, "run_times": ["structure search with the learned potential PET-MAD, 2 runs (108 to 217 atoms): 455 to 950 s each on 16 vCPUs (AMD EPYC).", "r²SCAN relaxation in our DFT code, 2 runs (108 to 217 atoms): 76 to 438 s each on 16 vCPUs (Intel Xeon).", "r²SCAN single point in our DFT code (108 atoms): 205 s on 16 vCPUs (Intel Xeon).", "r²SCAN single point in our DFT code (217 atoms): 255 s on 16 vCPUs (Intel Xeon)."]}